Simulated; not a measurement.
{"formula": "C14H20N2O2S", "space_group": "P2_1", "property": "electric field gradients and quadrupole couplings", "method": {"name": "r²SCAN+rVV10", "program": "dft", "known_error": "In our tests on 74 crystals, 83 quadrupole couplings of various elements lay typically 10% from the measured ones, and within 25% four times in five, though small ones can be far off."}, "notes": ["The gradients are for atoms at rest. Vzz is the tensor's principal value of largest size. A coupling is the size of eQVzz/h, for the isotope's tabulated quadrupole moment Q (Stone, IAEA, INDC(NDS)-0833, 2021). A site's number counts its element's sites in the structure's order.", "Our tests had no ²H, and no ¹⁴N in a molecule. Where water or a CH₃, NH₃ or NH₄ group turns, a measured coupling is an average, and can be far smaller.", "The remaining notes are on the crystal's structure and ground state.", "In a crystal of molecules, the gap in r²SCAN+rVV10 was typically 35 to 45% narrower than by G₀W₀ in our tests."], "caution": "Some of these results are doubtful; see the notes after them.", "structure": {"cell": {"a": 10.03, "b": 6, "c": 11.321, "beta": 109.71}, "sites": [["C", "2a", 0.016, 0, 0.3315], ["C", "2a", 0.035, 0.1151, 0.6363], ["C", "2a", 0.0808, 0.3312, 0.6728], ["C", "2a", 0.1095, 0.5708, 0.4059], ["C", "2a", 0.1524, 0.2977, 0.987], ["C", "2a", 0.1595, 0.9527, 0.3741], ["C", "2a", 0.1637, 0.3794, 0.1186], ["C", "2a", 0.2021, 0.0556, 0.0146], ["C", "2a", 0.2088, 0.7378, 0.4128], ["C", "2a", 0.2701, 0.4363, 0.9615], ["C", "2a", 0.3212, 0.3201, 0.1779], ["C", "2a", 0.3254, 0.0737, 0.142], ["C", "2a", 0.3646, 0.6924, 0.4646], ["C", "2a", 0.3833, 0.4652, 0.0966], ["H", "2a", 0.022, 0.6675, 0.6958], ["H", "2a", 0.0497, 0.3152, 0.9133], ["H", "2a", 0.1111, -0.0143, 0.6374], ["H", "2a", 0.0949, 0.2864, 0.1581], ["H", "2a", 0.1156, 0.9545, 0.0238], ["H", "2a", 0.1468, 0.4049, 0.4386], ["H", "2a", 0.143, 0.5576, 0.1234], ["H", "2a", 0.2354, 0.0853, 0.3811], ["H", "2a", 0.2287, 0.5998, 0.9244], ["H", "2a", 0.2339, 0.9813, 0.9402], ["H", "2a", 0.3079, 0.9645, 0.2124], ["H", "2a", 0.3711, 0.1767, 0.8884], ["H", "2a", 0.37, 0.3546, 0.278], ["H", "2a", 0.386, 0.5218, 0.4988], ["H", "2a", 0.3801, 0.6385, 0.1259], ["H", "2a", 0.4159, 0.7222, 0.3946], ["H", "2a", 0.4141, 0.8045, 0.5433], ["H", "2a", 0.4277, 0.0285, 0.1345], ["H", "2a", 0.4134, 0.8709, 0.809], ["H", "2a", 0.4686, 0.7887, 0.9532], ["O", "2a", 0.2696, 0.6354, 0.7098], ["O", "2a", 0.3338, 0.2512, 0.6632], ["N", "2a", 0.3297, 0.3384, 0.8725], ["N", "2a", 0.4718, 0.9197, 0.8974], ["S", "2a", 0.2631, 0.3969, 0.7245]], "relaxed_in": "r²SCAN+rVV10", "starting_structure": "a measured one from the Crystallography Open Database"}, "values": {"sites": {"C1": {"Vzz_1e21_V_per_m2": 2.99, "asymmetry": 0.19}, "C2": {"Vzz_1e21_V_per_m2": 3.13, "asymmetry": 0.16}, "C3": {"Vzz_1e21_V_per_m2": -2.04, "asymmetry": 0.11}, "C4": {"Vzz_1e21_V_per_m2": 2.74, "asymmetry": 0.09}, "C5": {"Vzz_1e21_V_per_m2": -0.54, "asymmetry": 0.61}, "C6": {"Vzz_1e21_V_per_m2": 2.66, "asymmetry": 0.18}, "C7": {"Vzz_1e21_V_per_m2": -0.38, "asymmetry": 0.96}, "C8": {"Vzz_1e21_V_per_m2": -0.65, "asymmetry": 0.87}, "C9": {"Vzz_1e21_V_per_m2": 3.48, "asymmetry": 0.19}, "C10": {"Vzz_1e21_V_per_m2": 2.83, "asymmetry": 0.31}, "C11": {"Vzz_1e21_V_per_m2": 0.38, "asymmetry": 0.9}, "C12": {"Vzz_1e21_V_per_m2": 0.79, "asymmetry": 0.97}, "C13": {"Vzz_1e21_V_per_m2": 0.81, "asymmetry": 0.47}, "C14": {"Vzz_1e21_V_per_m2": 1.93, "asymmetry": 0.59}, "H1": {"Vzz_1e21_V_per_m2": 2.88, "asymmetry": 0.05, "isotope": "2H", "quadrupole_coupling_size_MHz": 0.199, "highest_NQR_line_MHz": 0.152}, "H2": {"Vzz_1e21_V_per_m2": 2.79, "asymmetry": 0.01, "isotope": "2H", "quadrupole_coupling_size_MHz": 0.193, "highest_NQR_line_MHz": 0.145}, "H3": {"Vzz_1e21_V_per_m2": 2.76, "asymmetry": 0.06, "isotope": "2H", "quadrupole_coupling_size_MHz": 0.191, "highest_NQR_line_MHz": 0.146}, "H4": {"Vzz_1e21_V_per_m2": 2.79, "asymmetry": 0.01, "isotope": "2H", "quadrupole_coupling_size_MHz": 0.193, "highest_NQR_line_MHz": 0.145}, "H5": {"Vzz_1e21_V_per_m2": 2.8, "asymmetry": 0.01, "isotope": "2H", "quadrupole_coupling_size_MHz": 0.194, "highest_NQR_line_MHz": 0.146}, "H6": {"Vzz_1e21_V_per_m2": 2.85, "asymmetry": 0.06, "isotope": "2H", "quadrupole_coupling_size_MHz": 0.197, "highest_NQR_line_MHz": 0.151}, "H7": {"Vzz_1e21_V_per_m2": 2.77, "asymmetry": 0.02, "isotope": "2H", "quadrupole_coupling_size_MHz": 0.191, "highest_NQR_line_MHz": 0.144}, "H8": {"Vzz_1e21_V_per_m2": 2.86, "asymmetry": 0.07, "isotope": "2H", "quadrupole_coupling_size_MHz": 0.198, "highest_NQR_line_MHz": 0.152}, "H9": {"Vzz_1e21_V_per_m2": 2.67, "asymmetry": 0.06, "isotope": "2H", "quadrupole_coupling_size_MHz": 0.184, "highest_NQR_line_MHz": 0.141}, "H10": {"Vzz_1e21_V_per_m2": 2.78, "asymmetry": 0.02, "isotope": "2H", "quadrupole_coupling_size_MHz": 0.192, "highest_NQR_line_MHz": 0.145}, "H11": {"Vzz_1e21_V_per_m2": 2.8, "asymmetry": 0.02, "isotope": "2H", "quadrupole_coupling_size_MHz": 0.193, "highest_NQR_line_MHz": 0.146}, "H12": {"Vzz_1e21_V_per_m2": 2.29, "asymmetry": 0.26, "isotope": "2H", "quadrupole_coupling_size_MHz": 0.158, "highest_NQR_line_MHz": 0.129}, "H13": {"Vzz_1e21_V_per_m2": 2.8, "asymmetry": 0.01, "isotope": "2H", "quadrupole_coupling_size_MHz": 0.194, "highest_NQR_line_MHz": 0.146}, "H14": {"Vzz_1e21_V_per_m2": 2.79, "asymmetry": 0.04, "isotope": "2H", "quadrupole_coupling_size_MHz": 0.193, "highest_NQR_line_MHz": 0.147}, "H15": {"Vzz_1e21_V_per_m2": 2.64, "asymmetry": 0.05, "isotope": "2H", "quadrupole_coupling_size_MHz": 0.183, "highest_NQR_line_MHz": 0.139}, "H16": {"Vzz_1e21_V_per_m2": 2.73, "asymmetry": 0.03, "isotope": "2H", "quadrupole_coupling_size_MHz": 0.189, "highest_NQR_line_MHz": 0.143}, "H17": {"Vzz_1e21_V_per_m2": 2.79, "asymmetry": 0.03, "isotope": "2H", "quadrupole_coupling_size_MHz": 0.193, "highest_NQR_line_MHz": 0.146}, "H18": {"Vzz_1e21_V_per_m2": 2.72, "asymmetry": 0.01, "isotope": "2H", "quadrupole_coupling_size_MHz": 0.188, "highest_NQR_line_MHz": 0.142}, "H19": {"Vzz_1e21_V_per_m2": 3.42, "asymmetry": 0.12, "isotope": "2H", "quadrupole_coupling_size_MHz": 0.236, "highest_NQR_line_MHz": 0.184}, "H20": {"Vzz_1e21_V_per_m2": 3.63, "asymmetry": 0.14, "isotope": "2H", "quadrupole_coupling_size_MHz": 0.251, "highest_NQR_line_MHz": 0.197}, "O1": {"Vzz_1e21_V_per_m2": 11.7, "asymmetry": 0.26, "isotope": "17O", "quadrupole_coupling_size_MHz": 7.22, "highest_NQR_line_MHz": 2.14}, "O2": {"Vzz_1e21_V_per_m2": 12.1, "asymmetry": 0.1, "isotope": "17O", "quadrupole_coupling_size_MHz": 7.48, "highest_NQR_line_MHz": 2.24}, "N1": {"Vzz_1e21_V_per_m2": -9.82, "asymmetry": 0.43, "Vzz_axis": "at 75° to the line to its nearest atom, an H", "isotope": "14N", "quadrupole_coupling_size_MHz": 4.86, "highest_NQR_line_MHz": 4.16}, "N2": {"Vzz_1e21_V_per_m2": -8.48, "asymmetry": 0.27, "Vzz_axis": "at 65° to the line to its nearest atom, an H", "isotope": "14N", "quadrupole_coupling_size_MHz": 4.19, "highest_NQR_line_MHz": 3.43}, "S": {"Vzz_1e21_V_per_m2": 3.13, "asymmetry": 0.17, "isotope": "33S", "quadrupole_coupling_size_MHz": 5.25, "highest_NQR_line_MHz": 2.64}}}, "ground_state": {"method": "r²SCAN+rVV10", "program": "dft", "energy_above_hull_meV_per_atom": 162, "magnetic_order": "none"}, "notes_on_the_results": {"notes": ["By Löwdin's projections, N1's p orbital along the axis of Vzz holds 1.75 electrons, and the two across it 1.25 each on average; N2's p orbital along the axis of Vzz holds 1.71 electrons, and the two across it 1.26 each on average. These counts move charge from anions to cations, so they compare only between sites with like neighbours, and to about 0.03 electron. In our tests such counts followed large changes of a gradient, but not always those of about 10%.", "Where the asymmetry is near 1, Vzz's sign and axis say little."]}, "run_times": {"this_property": ["r²SCAN+rVV10 single point with electric field gradients (78 atoms, 60 k-points): 36 s on 16 vCPUs (Intel Xeon).", "r²SCAN+rVV10 single point (78 atoms, 60 k-points): 67 s on 16 vCPUs (Intel Xeon).", "Together these used 27 vCPU-minutes."]}}